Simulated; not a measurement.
{"formula": "LaBiO2Te", "space_group": "I4mm", "property": "piezoelectric response", "method": {"name": "r²SCAN, from the Berry phases and stresses of strained cells, the Born charges and the vibrations at Γ, at 0 K", "program": "dft", "known_error": "In our tests of r²SCAN on three crystals like wurtzite, d₃₃ was 2 to 20% from the measured one, and a soft crystal's coefficients, or those whose electrons' and atoms' parts largely cancel, can be much further off."}, "notes": ["The coefficients are the independent ones of one domain, in Voigt's notation, with x along a and y in the plane of a and b. e is for a held strain, and d for a free crystal. Both change sign in the inverted crystal.", "The values leave out spin–orbit coupling.", "The remaining notes are on the crystal's structure and ground state.", "Without spin–orbit coupling, the gap in r²SCAN of a compound of Pb, Bi or Po can be far wider than the real one, as it is in PbTe and Bi₂Te₃.", "With spin–orbit coupling a gap in r²SCAN is usually too narrow, so it needn't be nearer the real one than the gap without."], "structure": {"cell": {"a": 4.068, "c": 12.886}, "sites": [["La", "2a", 0, 0, 0], ["Bi", "2a", 0, 0, 0.3128], ["O", "4b", 0, 0.5, 0.4005], ["Te", "2a", 0, 0, 0.6516]], "relaxed_in": "r²SCAN", "starting_structure": "a calculated one from the Open Quantum Materials Database"}, "values": {"largest_longitudinal_e_C_per_m2": null, "largest_longitudinal_d_pC_per_N": null, "largest_shear_d_pC_per_N": null, "size_of_hydrostatic_d_pC_per_N": null, "largest_longitudinal_g_mV_m_per_N": null, "largest_thickness_coupling_k2_percent": null, "largest_shear_thickness_coupling_k2_percent": null, "largest_clamped_film_e31f_C_per_m2": null, "largest_harvesting_figure_GPa": null, "e_C_per_m2": null, "d_pC_per_N": null}, "ground_state": {"method": "r²SCAN", "program": "dft", "energy_above_hull_meV_per_atom": 51, "magnetic_order": "none"}, "notes_on_the_results": {"notes": ["No reliable coefficients were found. With the atoms free, the lowest eigenvalue of the elastic constants, which counts a shear's constant twice, is −2.0 GPa. That rests on the vibration at 40 cm⁻¹, a small error in which would change it greatly, so the calculation can't tell whether the crystal is mechanically stable. The lowest eigenvalue belongs to the strain ε₄, with x along a and y in the plane of a and b. What the strained cells gave in r²SCAN follows. Those numbers are for a cell that is held in this shape, and don't count as results. Elastic constants, with the atoms free and no field: C₁₁ = 153, C₁₂ = 50.2, C₁₃ = 41.8, C₃₃ = 98.2, C₄₄ = −1.0 and C₆₆ = 50.9 GPa. Piezoelectric stress coefficients, with x along a and y in the plane of a and b: e₁₅ = 5.45, e₃₁ = −0.25 and e₃₃ = 0.22 C/m²."]}, "run_times": {"this_property": ["r²SCAN DFPT Γ-point phonons, permittivity and Born charges with their ground state (5 atoms, 243 k-points, 1,125-point k-mesh for the density and further k-points of its own for the field's response): 51 s on 16 vCPUs (Intel Xeon).", "r²SCAN DFPT Γ-point phonons with their ground state (5 atoms, 800 k-points): 33 s on 16 vCPUs (Intel Xeon).", "r²SCAN single point with Berry-phase polarisation, 5 runs (5 atoms, 8×8×8 k-mesh): 13 to 26 s each on 4 vCPUs (Intel Xeon), summing to 1.7 min.", "Together these used 29 vCPU-minutes."]}}